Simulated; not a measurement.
{"formula": "LaAlO3", "space_group": "R-3c", "property": "relaxed structure and ground state", "method": {"name": "AM05", "program": "VASP 6.6.1", "in_general": "The crystal is relaxed with density functional theory in VASP, a plane-wave PAW code, using AM05, a GGA functional, with spin. DFT starts from a learned potential's guess (PET-MAD or PET-OMat) where that lies near the starting structure, and from the starting structure too where the guess goes far. A few collinear magnetic orders are tried wherever a moment survives, and the relaxation keeps the starting symmetry unless such an order lowers it. All this is at 0 K, for perfectly ordered crystals, without zero-point energy, spin–orbit coupling, a Hubbard U or long-range dispersion forces. VASP gives the energies, forces and stresses, and our own optimiser moves the atoms and the cell, with the stress corrected for the finite cutoff."}, "values": {"volume_Å3_per_atom": 10.83, "density_g_per_cm3": 6.56, "band_gap_eV": 4.01, "least_direct_gap_eV": 4.04, "magnetic_order": "none"}, "structure": {"cell": {"a": 5.359, "c": 13.062}, "sites": [["La", "6a", 0, 0, 0.25], ["Al", "6b", 0, 0, 0], ["O", "18e", 0.4619, 0, 0.25]], "relaxed_in": "AM05", "starting_structure": "a measured one from the Crystallography Open Database", "before_relaxation": {"space_group": "R-3c", "cell": {"a": 5.36, "c": 13.086}, "sites": [["La", "6a", 0, 0, 0.25], ["Al", "6b", 0, 0, 0], ["O", "18e", 0.4719, 0, 0.25]]}}, "measured": ["Measured at an unlisted temperature: a = 5.360 Å and c = 13.086 Å (Journal of Physics: Condensed Matter 12, 349, 2000; COD 1521190). The relaxed volume is 0.2% smaller. In the measured cell, the relaxed fractional coordinates put every atom within 0.06 Å of its measured place."], "notes_on_the_results": {"notes": ["Relaxed LaAlO₃: space group R-3c, 10 atoms in the primitive cell, 10.83 Å³ per atom, 6.56 g/cm³", "Neighbours: La has 12 O (3 at 2.48, 6 at 2.68 and 3 at 2.88 Å) [LaO₁₂ cuboctahedron]. Al has 6 O at 1.90 Å [AlO₆ octahedron]. O has 2 Al at 1.90 Å (168° apart) and 4 La (1 at 2.48, 2 at 2.68 and 1 at 2.88 Å). The shortest La–Al distance is 3.27 Å, La–La 3.78 Å and Al–Al 3.78 Å.", "Elemental O couldn't be calculated in AM05, so there is no formation energy.", "Magnetism: no moments survive from a start with parallel spins.", "Band gap (AM05): 4.01 eV, indirect, from the zone-boundary point k = (0, 0.5, 1) to Γ. The least direct gap is 4.04 eV, at Γ. Here k is in the reciprocal axes of the conventional cell."]}, "run_times": {"this_calculation": ["VASP, AM05 single point, 2 runs (10 atoms): 42 s (6×6×6 k-mesh) and 59 s (50 k-points, spin-polarised, light settings) on 16 vCPUs.", "The learned potential PET-OMat, finite-difference Hessian to precondition DFT's relaxation (10 atoms): 11 s on 4 vCPUs (AMD EPYC).", "VASP, AM05 relaxation (10 atoms, 50 k-points, 7 steps): 3.9 min on 16 vCPUs (Intel Xeon).", "VASP, AM05 single point with band energies (10 atoms, 108 k-points, bands at 89 k-points): 77 s on 16 vCPUs (AMD EPYC).", "Together these used 1.8 vCPU-hours."]}}